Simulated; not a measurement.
{"formula": "La2PtCu3As4", "space_group": "P-4m2", "property": "relaxed structure and formation energy", "method": {"name": "r²SCAN", "program": "dft", "known_error": "On compounds other than oxides and halides in our tests, it missed measured formation enthalpies by 0.06 eV per atom and volumes by 1.6% on average. Its competing phases and elements may have used any of our builds. Put on one zero, their energies agreed within 0.13 meV per atom in nine of ten, but about one magnetic run in fifty ended in another state."}, "notes": ["A learned potential took the relaxation's first steps, and DFT finished it. No distortion of lower symmetry was looked for, except any that an order of spins or orbitals brings, so the crystal may be unstable against one.", "The values with spin–orbit coupling rest on a further run, with no atom moved. All the others leave it out.", "The hull is built from a list of measured and predicted phases of these elements, in the same method. Most of those were relaxed by a learned potential and then loosely by DFT, which in a few left the potential's cell as it was.", "In our tests the cohesive energies of 22 transition metals missed by 0.4 eV per atom on average, and a compound carries its elements' errors in proportion.", "The states at the Fermi level are averaged over about 0.1 eV.", "A label such as Cu1 counts that element's sites, in the structure's order.", "The formation energy is relative to double hcp La, fcc Pt, fcc Cu and black As (not its usual form).", "Our list of phases has no other structure of this formula, so none was compared."], "structure": {"cell": {"a": 4.381, "c": 9.755}, "sites": [["La", "2g", 0, 0.5, 0.2475], ["Pt", "1a", 0, 0, 0], ["Cu", "1b", 0.5, 0.5, 0], ["Cu", "2g", 0, 0.5, 0.6181], ["As", "1c", 0.5, 0.5, 0.5], ["As", "1d", 0, 0, 0.5], ["As", "2g", 0, 0.5, 0.8638]], "relaxed_in": "r²SCAN", "before_relaxation": {"source": "a calculated one from the Alexandria database", "space_group": "P-4m2", "cell": {"a": 4.364, "c": 9.985}, "sites": [["La", "2g", 0, 0.5, 0.2452], ["Pt", "1a", 0, 0, 0], ["Cu", "1b", 0.5, 0.5, 0], ["Cu", "2g", 0, 0.5, 0.6221], ["As", "1c", 0.5, 0.5, 0.5], ["As", "1d", 0, 0, 0.5], ["As", "2g", 0, 0.5, 0.8629]]}}, "values": {"formation_energy_eV_per_atom": -0.805, "energy_above_hull_meV_per_atom": 108, "cohesive_energy_eV_per_atom": 4.48, "band_gap_eV": 0.0, "states_at_fermi_level_per_eV_per_atom": 0.29, "unenhanced_sommerfeld_coefficient_mJ_per_K2_per_mol_of_atoms": 0.69, "density_g_per_cm3": 8.54, "volume_Å3_per_atom": 18.72, "magnetic_order": "none", "formation_energy_with_spin_orbit_eV_per_atom": -0.799, "band_gap_with_spin_orbit_eV": 0.0, "states_at_fermi_level_with_spin_orbit_per_eV_per_atom": 0.3, "dimensions_of_bonding": 3, "is_polar": false, "nearest_neighbours_Å": {"Cu–As": 2.4, "Pt–As": 2.56, "La–Pt": 3.26}, "neighbours": {"La": "2 Pt at 3.26 Å, 6 Cu (2 at 3.26 and 4 at 3.36 Å) and 8 As (4 at 3.28 and 4 at 3.30 Å) [1 more As at 3.74 Å]", "Pt": "4 As at 2.56 Å, 4 Cu at 3.10 Å and 4 La at 3.26 Å [PtAs₄ tetrahedron, angles 106 to 118°]", "Cu1": "4 As at 2.56 Å, 4 Pt at 3.10 Å and 4 La at 3.26 Å [CuAs₄ tetrahedron, angles 106 to 118°]", "Cu2": "5 As (1 at 2.40 and 4 at 2.48 Å) and 4 La at 3.36 Å [distorted CuAs₅ square pyramid]", "As1 and As2": "4 Cu at 2.48 Å and 4 La at 3.30 Å", "As3": "3 Cu (1 at 2.40 and 2 at 2.56 Å), 2 Pt at 2.56 Å and 4 La at 3.28 Å"}, "shortest_distances_of_other_pairs_Å": {"Cu–Cu": 3.86}, "lowest_mixture_of_other_formulas": [{"formula": "LaAs", "space_group": "Fm-3m", "share_of_atoms": 0.4, "formation_energy_eV_per_atom": -1.838, "structure_is_from": "the Materials Project"}, {"formula": "PtAs2", "space_group": "Pa-3", "share_of_atoms": 0.3, "formation_energy_eV_per_atom": -0.592, "structure_is_from": "the Materials Project"}, {"formula": "Cu", "share_of_atoms": 0.3}], "energy_above_that_mixture_meV_per_atom": 108}, "notes_on_the_results": {"notes": ["Through its 8 As, La shares faces with 4 La and 5 Cu, edges with 4 La, 2 Pt and 2 Cu, and corners with 4 La, 4 Pt and 8 Cu. Through its 4 As, Pt shares edges with 4 La and 4 Cu, and corners with 8 La, 4 Pt (Pt–As–Pt 118°) and 4 Cu. Through its 4 As, Cu1 shares edges with 4 La and 4 Pt, and corners with 8 La and 8 Cu (Cu–As–Cu 118 to 121°). Through its 5 As, Cu2 shares faces with 5 La, edges with 4 Cu, and corners with 4 La, 2 Pt and 6 Cu (Cu–As–Cu 121 to 124°).", "No lower state came from starting with parallel or opposed spins."]}, "run_times": {"relaxation_and_ground_state": ["The learned potential PET-MAD, first guess at the structure, which DFT may not use (10 atoms): 13 s on 4 vCPUs (AMD EPYC).", "r²SCAN single point, 9 runs (10 atoms): from 12 s (192 k-points, light settings) to 28 s (486 k-points) on 4 vCPUs, summing to 2.9 min.", "r²SCAN single point, 3 runs (20 atoms, spin-polarised, light settings): from 21 s (98 k-points) to 35 s (128 k-points) on 16 vCPUs, summing to 81 s.", "r²SCAN relaxation (10 atoms, 196 k-points, 5 steps): 34 s on 4 vCPUs (AMD EPYC).", "r²SCAN relaxation (10 atoms, 486 k-points, 4 steps): 12 s on 16 vCPUs (AMD EPYC).", "r²SCAN single point with band energies (10 atoms, 256 k-points, bands at 126 k-points): 15 s on 16 vCPUs (AMD EPYC).", "r²SCAN single point with density of states (10 atoms, 147 k-points, 1,176-point k-mesh for the density of states): 32 s on 4 vCPUs (AMD EPYC).", "r²SCAN+SOC single point with density of states (10 atoms, 147 k-points, 1,176-point k-mesh for the density of states): 38 s on 16 vCPUs (AMD EPYC).", "Together these used 56 vCPU-minutes."]}}